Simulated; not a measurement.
{"formula": "Li6FeO4", "space_group": "P4_2/nmc", "property": "orbital make-up of the electronic states", "method": {"name": "r²SCAN+U (U = 2.5 eV on Fe), with Löwdin's projections of the states", "program": "our DFT code", "known_error": "In our tests on eleven compounds of Cr to Ni, VASP's U, which acts on other orbitals than our DFT code's, gave the d states 1 to 9 points more of the valence edge, in one made the lowest empty state another band's, and moved the d states' centre up by up to 0.4 eV and the anion's p down by up to 0.6 in the five where those were compared, while another choice of orbitals often changes a share by 10 to 60% of itself."}, "notes": ["Our DFT code projects the states on free atoms' orbitals, made orthogonal by Löwdin's method, and our own script averages over energy, so counts and shares are approximate.", "A shell's centre is the mean energy of the middle 80% of its filled states, over all its element's atoms, and its marks are the means around their 10% and 90% points. Its count includes its share of the bonds, so a formally empty shell has one too.", "What a shell has below the lowest energy that is counted, as in the 2s bands of N, O and F, is left out, so its count can be short.", "Energies are from the valence-band top, and states are counted down to −12 eV. A shell may have gaps between its marks, so its centre is a mean and needn't be a level. Weight in a distant band can pull a mark far out, and the centre too.", "The U lowers the filled states of the shell that it acts on and raises the empty ones, so these figures depend on its size.", "The shares of the highest filled and the lowest empty state are means over any states that are degenerate with them. Those within 0.3 eV can differ, since a flatter band nearby can outweigh that state.", "The remaining notes are on the crystal's structure and ground state.", "In our tests on oxides, the gap in r²SCAN with a U missed measured ones by 0.5 eV on average, and was about as often too wide as too narrow.", "r²SCAN+U can choose the wrong magnetic order, or give one to a crystal that really has none."], "caution": "Some of these results are doubtful; see the notes after them.", "values": {"filled_shells": {"Fe 3d": {"electrons_per_atom": 6.2, "centre_eV": -3.74, "lower_mark_eV": -6.0, "upper_mark_eV": -0.6}, "O 2p": {"electrons_per_atom": 5.4, "centre_eV": -3.79, "lower_mark_eV": -5.3, "upper_mark_eV": -2.2}}, "shares_within_0.3_eV_of_the_valence_band_top_percent": {"Fe 3d": 80, "O 2p": 17, "the rest": 3}, "shares_within_0.3_eV_of_the_conduction_band_bottom_percent": {"O 2p": 8, "Fe 3d": 1, "the rest": 92}, "shares_of_the_highest_filled_state_percent": {"Fe 3d": 74, "O 2p": 22, "the rest": 4}, "shares_of_the_lowest_empty_state_percent": {"O 2p": 4, "Fe 3d": 1, "the rest": 95}, "other_spins_edge_below_the_valence_band_top_eV": 1.39, "other_spins_edge_above_the_conduction_band_bottom_eV": 0.34, "top_and_bottom_have_opposite_spins": true}, "structure": {"origin_choice": 2, "cell": {"a": 6.584, "c": 4.585}, "sites": [["Li", "4d", 0.25, 0.25, 0.2003], ["Li", "8f", 0.5353, 0.4647, 0.25], ["Fe", "2a", 0.75, 0.25, 0.75], ["O", "8g", 0.25, 0.0173, 0.4605]], "relaxed_in": "r²SCAN+U (U = 2.5 eV on Fe)", "starting_structure": "a calculated one from the Materials Project"}, "ground_state": {"method": "r²SCAN+U", "program": "our DFT code", "energy_above_hull_meV_per_atom": 37, "magnetic_order": "ferromagnetic", "kind_of_order_is_decided_in_this_method": false}, "notes_on_the_results": {"notes": ["The rest of the states lies in shells that aren't named, such as most elements' outer s, or in no orbital, as between the atoms. At the conduction-band bottom it is so large that the named shells are a poor description. Most metals' empty p shells aren't projected on, so their neighbours' counts and shares take in part of that weight.", "The remaining notes are on the crystal's structure and ground state.", "The lowest calculated mixture of competing phases rests on the fitted energy of Fe, with which that metal's compounds are usually off by 0.1 eV for each of its atoms, and seldom by over 0.3. Alloys and other metal-rich compounds of Fe are left out in r²SCAN+U, and one of them might lower the mixture.", "The magnetic order is undecided, since the lowest states are too close to rank with confidence.", "The gap depends on the order: in r²SCAN+U and on the same k-points, another state, with opposed spins and no net moment, has a gap that is 0.26 eV wider.", "The electrons with a U may settle in several states, and this is the lowest that a search found in this cell."]}, "run_times": {"this_property": ["Our DFT code, r²SCAN+U single point with density of states (22 atoms, 96 k-points, 972-point k-mesh for the density of states, spin-polarised): 60 s on 16 vCPUs (Intel Xeon)."]}}